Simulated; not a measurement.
{"formula": "Ta2V3Pt", "space_group": "P6_3/mmc", "property": "electric field gradients and quadrupole couplings", "method": {"name": "r²SCAN", "program": "dft", "known_error": "These runs use's own PAW data, which differ from the ground state's."}, "notes": ["The gradients are for atoms at rest. Vzz is the tensor's principal value of largest size. A coupling is the size of eQVzz/h, for the isotope's tabulated quadrupole moment Q (Stone, IAEA, INDC(NDS)-0833, 2021).", "Spin–orbit coupling is left out, which can move the gradients at and beside Ta and Pt. In our tests it moved some heavy elements' by next to nothing, and Bi's in Bi₂Se₃ by over half.", "We haven't compared a gradient at Pt with measurement, so the known error doesn't cover it."], "caution": "Some of these results are doubtful; see the notes after them.", "structure": {"cell": {"a": 4.993, "c": 8.416}, "sites": [["Ta", "4f", "1/3", "2/3", 0.0595], ["V", "6h", 0.8254, 0.6508, 0.25], ["Pt", "2a", 0, 0, 0]], "relaxed_in": "r²SCAN", "starting_structure": "a guess, made by putting other elements into another crystal's structure, and relaxing or resizing it with learned potentials"}, "values": {"sites": {"Ta": {"Vzz_1e21_V_per_m2": -2.9, "asymmetry": 0.0, "isotope": "181Ta", "quadrupole_coupling_size_MHz": 222, "highest_NQR_line_MHz": 47.6}, "V": {"Vzz_1e21_V_per_m2": -2.39, "asymmetry": 0.16, "isotope": "51V", "quadrupole_coupling_size_MHz": 3.01, "highest_NQR_line_MHz": 0.643}, "Pt": {"Vzz_1e21_V_per_m2": -7.33, "asymmetry": 0.0, "Vzz_axis": "along c"}}}, "ground_state": {"method": "r²SCAN", "program": "dft", "energy_above_hull_meV_per_atom": 0, "magnetic_order": "none"}, "notes_on_the_results": {"notes": ["By Löwdin's projections in the DFT code, Pt's d orbitals hold 8.75 electrons, and dxy + dx²−y² − (dxz + dyz)/2 − dz² is +0.02, with z along the axis of Vzz. These counts move charge from anions to cations, so they compare only between sites with like neighbours, and to about 0.03 electron. A positive imbalance makes Vzz more positive, but uneven p orbitals, which aren't counted, often outweigh it.", "The gradient at Pt is what is left of large parts that cancel.", "At Ta and V, a coarser mesh of k-points may change the gradient by up to a quarter, or by 0.04 × 10²¹ V/m² where it is small."]}, "run_times": {"this_property": ["r²SCAN single point with electric field gradients (12 atoms, 1,352 k-points): 98 s on 4 vCPUs (Intel Xeon).", "r²SCAN single point with electric field gradients on a coarser k-mesh as a check (12 atoms, 600 k-points): 72 s on 4 vCPUs (Intel Xeon).", "r²SCAN single point (12 atoms, 600 k-points): 24 s on 4 vCPUs (AMD EPYC).", "Together these used 13 vCPU-minutes."]}}